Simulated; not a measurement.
{"material": "amorphous Sb₁₇Se₇₃S₁₀", "nominal_atomic_percent": {"S": 10.0, "Sb": 17.0, "Se": 73.0}, "how_its_cells_were_made": "A learned potential (a NEP) cooled 6 melts of about 100 atoms (starting temperature 1200 K) at 0.7 K/ps, under 0.3 GPa, and another, PET-MAD, annealed them. VASP, in r²SCAN+rVV10 without spin, then relaxed each glass's atoms and volume at 0 K. The melts were cooled under a load, which was chosen to bring six trial glasses near their measured densities. So fast a quench leaves more disorder than a real glass has, and the composition may really crystallise or unmix.", "cells": 6, "density": {"method": "The volume that VASP's r²SCAN+rVV10 gave after the learned potential's quench.", "known_error": "It was about 4% under the measured density in 32 chalcogenide glasses and films.", "g_per_cm3": 4.47}, "thermal_conductivity": {"method": "Calculated by the harmonic theory of Allen and Feldman, in r²SCAN+rVV10 without spin, by our plane-wave PAW DFT code. That relaxed each cell's atoms again at its volume, to 0.003 eV/Å, and found its force constants by perturbation theory, at 300 eV and Γ. They were interpolated to 4×4×4 wavevectors, with the long-ranged forces of the Born charges. Those forces are left out in cells 1, 2, 4, 5 and 6, where the filled and empty levels at that k-point, which may be a defect's, lie within 0.5 eV, and the levels there are smeared by 0.05 eV. A mode's diffusivity sums its couplings to the others by the heat flux, and we gave that sum's delta function a Gaussian's standard deviation of 0.34 to 0.36 meV, which is four spacings of the lower half of the modes. The modes have Bose–Einstein statistics, and the structure is frozen at every temperature. Anharmonicity, the long free paths of sound waves, any electrons' heat and a film's interfaces are left out.", "known_error": "It usually reads low, and it failed its check on changes. For about 35 chalcogenide glasses and films at room temperature, it gave a median of about 0.75 of the measured value, and 0.6 to 1.15 for eight in ten. Most bulk selenides read about 0.7, as did Ge₂Sb₂Te₅, the best-measured film, while one laboratory's films and two Te-rich glasses mostly read high. It followed the changes among bulk Ge–Ga–Se glasses, but among like tellurides it did worse than assuming none. Other temperatures are unchecked, and many such glasses soften or crystallise below 600 K.", "numerical_tests": "In tests on about ten chalcogenide cells, another k-point moved the value at 300 K by up to 4%, and the recommended 500 eV by about 1% at most. Leaving out the Born charges' forces lowered it by 2 to 6%. VASP's force constants, with our own sum, gave 7% more in one cell. Twice the atoms moved GeSe₂'s by −1 ± 3%.", "cautions": ["Some of these results are doubtful; see the notes after them."], "at_300_k_w_per_m_k": 0.136, "its_standard_error_over_the_cells": 0.002, "by_cell_at_300_k_w_per_m_k": {"1": 0.133, "2": 0.128, "3": 0.138, "4": 0.136, "5": 0.144, "6": 0.137}, "thermal_diffusivity_at_300_k_mm2_per_s": 0.104, "by_temperature_w_per_m_k": {"100 K": 0.126, "150 K": 0.132, "200 K": 0.134, "250 K": 0.135, "300 K": 0.136, "400 K": 0.137, "500 K": 0.137, "600 K": 0.137}, "notes_on_the_results": {"cautions": ["In cells 1 and 5, some interpolated modes away from Γ are imaginary, and are left out."]}}, "minimum_thermal_conductivity": {"method": "Cahill and Pohl's formula, for comparison, with the speeds of sound from Voigt's averages of VASP's r²SCAN+rVV10 elastic constants. For those a learned potential proposed how the ions follow a strain.", "known_error": "It reads high. For about 35 chalcogenides, the value at 300 K was a median 1.3 times the measured one, and 1.1 to 2.1 for eight in ten. Such cells' Young's moduli average about 14% under the measured ones, so the speeds are probably a little low.", "longitudinal_and_transverse_speeds_km_per_s": [2.09, 1.11], "at_300_k_w_per_m_k": 0.24, "at_high_temperature_w_per_m_k": 0.25}, "thermodynamics": {"method": "Our harmonic sums over the same r²SCAN+rVV10 modes of our DFT code, at constant volume.", "known_error": "They weren't checked against measurements. They leave out anharmonicity, expansion, the glass transition and the configurational entropy.", "heat_capacity_j_per_g_k": {"100 K": 0.222, "150 K": 0.259, "200 K": 0.277, "250 K": 0.286, "300 K": 0.292, "400 K": 0.298, "500 K": 0.3, "600 K": 0.302}, "vibrational_entropy_at_300_k_j_per_k_and_mole_of_atoms": 43.7, "zero_point_energy_mev_per_atom": 24.6}, "vibrations": {"method": "Our sums over the same harmonic r²SCAN+rVV10 modes and Allen–Feldman diffusivities of our DFT code, with the cells pooled. A participation ratio is 1 where all atoms share a mode's energy equally.", "known_error": "They weren't checked against measurements. In four cells of various glasses, VASP's wavenumbers agreed within about 5 cm⁻¹ (root mean square). So small a cell describes the lowest band poorly, and overstates a localised mode's participation ratio.", "columns": ["per cent of the modes", "their mean diffusivity in mm²/s", "per cent of the conductivity at 300 K", "their mean participation ratio at Γ", "per cent of the infrared intensity at Γ, by the Born charges of cell 3"], "by_wavenumber_per_cm": {"0 to 50": [19.9, 0.262, 52.3, 0.46, 4.3], "50 to 100": [27.2, 0.128, 34.7, 0.41, 17.1], "100 to 150": [16.5, 0.052, 8.5, 0.24, 15.5], "150 to 200": [9.7, 0.022, 2.0, 0.1, 24.7], "200 to 250": [13.0, 0.015, 1.8, 0.1, 14.1], "250 to 300": [9.8, 0.008, 0.7, 0.06, 12.4], "300 to 350": [2.3, 0.003, 0.1, 0.02, 10.4], "350 to 400": [1.6, 0.0, 0.0, 0.02, 1.5], "400 to 450": [0.1, 0.0, 0.0, 0.02, 0.0], "450 to 500": [0.1, 0.0, 0.0, 0.02, 0.0]}}, "run_times": ["r²SCAN+rVV10 relaxation, perturbation theory and Allen–Feldman sums in our DFT code, 5 runs (97 to 103 atoms): 800 to 1,124 s each on 16 vCPUs (AMD EPYC).", "r²SCAN+rVV10 relaxation, perturbation theory with a field and Allen–Feldman sums in our DFT code (97 atoms): 1,013 s on 16 vCPUs (AMD EPYC)."]}